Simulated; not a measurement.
{"formula": "Cu3Au", "space_group": "Pm-3m", "property": "the elastic constants, and the bulk, shear and Young's moduli", "method": {"name": "small strains, starting from the crystal as relaxed in LDA", "program": "our DFT code", "run_in": "LDA", "as_run": ["Our DFT code strained the relaxed crystal, in LDA."], "in_general": "The cell is strained slightly along each independent direction, its atoms are relaxed, and the elastic constants are read from the stresses, in the ground state's own method and magnetic order. The moduli are Hill's means for a dense polycrystal at 0 K. They say how a perfect crystal gives at first, and nothing of when it yields or breaks. Our DFT code, VASP or ABINIT gives the forces and stresses, and our own scripts fit the constants to them. Outside our DFT code they also relax the atoms, and they correct VASP's stress for its cutoff.", "caveats": ["It also exists as a random alloy. This is the ordered form, which has the same cubic axes."]}, "notes": ["Our DFT code strained the relaxed crystal, in LDA."], "values": {"bulk_modulus_in_GPa": 191, "shear_modulus_in_GPa": 61, "Young's_modulus_in_GPa": 165}, "structure": {"cell": {"a": 3.671}, "sites": [["Cu", "3c", 0, 0.5, 0.5], ["Au", "1a", 0, 0, 0]], "relaxed_in": "LDA", "starting_structure": "a measured one from the Crystallography Open Database"}, "notes_on_the_results": {"notes": ["Elastic constants in GPa (atoms relaxed under strains of about 2%): C₁₁ = 239, C₁₂ = 167, C₄₄ = 87.0.", "A polycrystal, by Hill's mean: bulk modulus 191 GPa, shear modulus 61.0 GPa, Young's modulus 165 GPa, Poisson's ratio 0.36."]}, "run_times": {"this_calculation": ["Our DFT code, LDA relaxation in a fixed cell for the elastic constants, 2 runs (4 atoms, 20×20×20 k-mesh, 1 step): 9 to 16 s each on 16 vCPUs."]}}